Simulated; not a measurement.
{"formula": "CrCmOS2", "space_group": "C2/m", "property": "band gap", "method": {"name": "HSE06, without phonons or spin–orbit coupling, but for the values that name the coupling", "program": "dft", "known_error": "We have no test on such magnets, and in our tests on four magnetic dioxides of actinides HSE06 missed the measured gap by 0.3 eV on average."}, "notes": ["Whether the gap is direct is judged in the zone of the magnetic cell, which is twice as large as the crystal's primitive cell and folds its bands.", "That is with the moments along c, and is only an estimate, since a magnet's band edges may be other states in the two methods.", "The remaining notes are on the crystal's structure and ground state.", "Nearly all the compounds of Cm from which the hull is built are copies of like elements' compounds, so a missing competing phase is likelier than usual.", "r²SCAN can choose the wrong magnetic order, or give one to a crystal that really has none."], "caution": "The crystal's structure or ground state is in some doubt; see the notes after the results.", "values": {"band_gap_eV": 1.37, "gap_type": "indirect", "least_direct_gap_eV": 1.95, "band_gap_with_spin_orbit_eV": 1.36}, "structure": {"cell": {"a": 11.465, "b": 3.662, "c": 7.861, "beta": 90.37}, "sites": [["Cr", "2a", 0, 0, 0], ["Cr", "2d", 0, 0.5, 0.5], ["Cm", "4i", 0.2336, 0, 0.2926], ["O", "4i", 0.334, 0, 0.5604], ["S", "4i", 0.0453, 0, 0.6986], ["S", "4i", 0.3634, 0, 0.9701]], "relaxed_in": "r²SCAN", "starting_structure": "a guess, made by putting other elements into another crystal's structure, with its cell estimated from like compounds, by learned potentials and a fit to DFT's volumes"}, "ground_state": {"method": "r²SCAN", "program": "dft", "energy_above_hull_meV_per_atom": 0, "band_gap_eV": 0.77, "band_gap_with_spin_orbit_eV": 0.76, "magnetic_order": "antiferromagnetic", "kind_of_order_is_decided_in_this_method": false}, "notes_on_the_results": {"notes": ["The gap with spin–orbit coupling is HSE06's, less the 0.01 eV that the coupling takes from the gap in r²SCAN on this structure.", "The remaining notes are on the crystal's structure and ground state.", "The magnetic order is undecided, since the lowest states are too close to rank with confidence.", "The gap depends on the order: in r²SCAN and on the same k-points, another state, with a net moment of 4.0 μB per formula unit, has a gap that is 0.13 eV narrower."]}, "run_times": {"this_property": ["HSE06 single point with band energies (20 atoms, 30 k-points, bands at 7 k-points, spin-polarised): 10 min on 16 vCPUs (Intel Xeon)."]}}